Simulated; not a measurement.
{"formula": "La3AsO3", "space_group": "C2/m", "property": "band gap under pressure", "method": {"name": "r²SCAN, from cells of slightly less and more volume with the shape and atoms relaxed, at 0 K", "program": "dft", "known_error": "In our tests of r²SCAN on nine mostly stiff crystals without moments, the gap's dE/d ln V was on average 1.0 eV from the measured one and its dE/dP 7 meV per GPa, though a soft crystal's error per GPa can be many times that."}, "notes": ["The remaining notes are on the crystal's structure and ground state.", "The gap in r²SCAN is typically 20 to 30% too narrow, by our tests."], "caution": "Some of these results are doubtful; see the notes after them.", "structure": {"cell": {"a": 13.771, "b": 4.002, "c": 12.224, "beta": 118.62}, "sites": [["La", "4i", 0.1158, 0, 0.4491], ["La", "4i", 0.1271, 0, 0.8874], ["La", "4i", 0.3405, 0, 0.7902], ["As", "4i", 0.3749, 0, 0.317], ["O", "4i", 0.0657, 0, 0.2082], ["O", "4i", 0.3114, 0, 0.587], ["O", "4i", 0.3384, 0, 0.9902]], "relaxed_in": "r²SCAN", "starting_structure": "a calculated one from the Open Quantum Materials Database"}, "values": {"gap_slope_with_pressure_meV_per_GPa": 2.8, "gap_slope_with_log_volume_eV": -0.24, "least_direct_gap_slope_with_log_volume_eV": -0.15, "hydrostatic_bulk_modulus_GPa": 87.5}, "ground_state": {"method": "r²SCAN", "program": "dft", "energy_above_hull_meV_per_atom": 26, "band_gap_eV": 1.31, "magnetic_order": "none"}, "notes_on_the_results": {"notes": ["With 2% less and more volume (steps of 0.02 in ln V), and the shape and atoms relaxed, the pressure changes by +1.82 and −1.68 GPa, which is a bulk modulus of 87.5 GPa. Each 1% of volume changes a by 0.36%, b by 0.25% and c by 0.37%, and the angles too.", "The r²SCAN gap changes by +4 meV when squeezed and by −6 meV when stretched, so dE/d ln V is −0.24 eV and dE/dP is 2.8 meV per GPa.", "The least direct gap changes by +2 meV when squeezed and by −4 meV when stretched, so its dE/d ln V is −0.15 eV and its dE/dP is 1.7 meV per GPa.", "A slope of under 1 eV in the volume is within the method's error, so even its sign is unsure."]}, "run_times": {"this_property": ["r²SCAN relaxation in a fixed cell, 9 runs (14 atoms, 135 k-points): from 15 s (3 steps) to 29 s (6 steps) on 16 vCPUs (AMD EPYC), summing to 3.4 min.", "r²SCAN single point with band energies, 3 runs (14 atoms, 36 k-points, bands at 38 k-points): 19 to 23 s each on 4 vCPUs (AMD EPYC), summing to 62 s.", "Together these used 59 vCPU-minutes."]}}